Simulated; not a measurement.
{"formula": "C22H24N4O4Zn", "space_group": "P-1", "property": "point defect", "of": {"defect": "O vacancy", "site": ["O", "2i", 0.1168, 0.8218, 0.1417]}, "method": {"name": "r²SCAN+rVV10 supercell at one k-point, searched from several starting structures in PBEsol, corrected for its size, and set against HSE06's band edges", "program": "VASP 6.6.1, with our DFT code for the band edges and the permittivity, and pydefect 0.10.1 for the correction", "known_error": "Seven anion vacancies' levels were 0.6 eV from measured ones on average; formation energies were 0.5 eV off for Schottky and Frenkel pairs, nearly all in halides, and a like calculation of neutral oxygen vacancies was 0.8 eV off."}, "notes": ["Charges from +2 to −2 were calculated, in a supercell of 110 atoms whose images lie 9.2 Å apart. There, at one mean-value k-point, away from Γ, VASP relaxed eleven defect structures with PBEsol, and then, with r²SCAN+rVV10, the best at each charge that the defect held. A relaxation stops, often at its first step in the second functional, once it is predicted to gain under 4 meV more in the first or 8 meV in the second, and that gain is counted. One that runs out of steps may have up to 50 meV left. The size correction (after Kumagai and Oba) uses a static permittivity of 3.2 to 5.0 by axis. Of two sites it is on the one that is lowest at a charge of 0, by 0.03 eV in PBEsol. Its other charges were started only there, and on another site its levels may differ.", "The remaining notes are on the crystal's structure and ground state.", "The gap in r²SCAN+rVV10 is typically 20 to 30% too narrow, by our tests."], "caution": "Some of these results are doubtful; see the notes after them.", "structure": {"cell": {"a": 6.877, "b": 8.17, "c": 9.803, "alpha": 82.42, "beta": 73.13, "gamma": 75.07}, "sites": [["N", "2i", 0.0771, 0.0431, 0.4933], ["N", "2i", 0.2708, 0.8917, 0.8213], ["H", "2i", 0.0796, 0.6785, 0.4084], ["H", "2i", 0.0772, 0.4793, 0.3533], ["H", "2i", 0.0952, 0.7566, 0.7658], ["H", "2i", 0.162, 0.4688, 0.7777], ["H", "2i", 0.1966, 0.956, 0.2887], ["H", "2i", 0.2992, 0.5689, 0.2829], ["H", "2i", 0.3273, 0.3784, 0.0942], ["H", "2i", 0.3037, 0.2391, 0.5286], ["H", "2i", 0.35, 0.5, 0.9281], ["H", "2i", 0.3652, 0.6577, 0.5417], ["H", "2i", 0.471, 0.0169, 0.862], ["H", "2i", 0.5148, 0.2943, 0.9408], ["Zn", "1a", 0, 0, 0], ["C", "2i", 0.0409, 0.696, 0.2], ["C", "2i", 0.1145, 0.3577, 0.8369], ["C", "2i", 0.1287, 0.5972, 0.3184], ["C", "2i", 0.2018, 0.2901, 0.9511], ["C", "2i", 0.2113, 0.0284, 0.37], ["C", "2i", 0.2445, 0.7916, 0.734], ["C", "2i", 0.3566, 0.3727, 0.9793], ["C", "2i", 0.3956, 0.7379, 0.6093], ["C", "2i", 0.3915, 0.1019, 0.3382], ["C", "2i", 0.4216, 0.2061, 0.4293], ["C", "2i", 0.4506, 0.9405, 0.787], ["O", "2i", 0.1168, 0.8218, 0.1417], ["O", "2i", 0.164, 0.1614, 0.0329]], "relaxed_in": "r²SCAN+rVV10", "starting_structure": "a measured one from the Crystallography Open Database"}, "values": {"host_band_gap_eV": 2.87, "stable_charges": [2, 0], "further_charges_may_be_stable": true, "transition_levels": [{"charges": "+2/0", "above_valence_band_eV": 0.6, "below_conduction_band_eV": 2.26}], "formation_energy_with_fermi_level_at_valence_band_top_eV": {"+2": 0.24, "+1": 0.92, "0": 1.44}, "formation_energy_with_fermi_level_in_mid_gap_eV": 1.44, "growth_for_these_energies": {"chemical_potentials_from_elements_at_0_K_eV": {"O": -2.62}, "in_equilibrium_with": ["the phases into which the crystal would decompose, in its place", "elemental C", "solid CH₄ from the Materials Project", "solid NH₃ from the Materials Project", "solid NH₃·H₂O"]}, "capture_of_a_carrier": {"charge_before": 2, "captures": "electron", "zero_phonon_line_eV": 2.19, "relaxation_energy_eV": 0.15, "mean_phonon_energy_meV": null, "huang_rhys_factor": null, "classical_barrier_to_nonradiative_capture_eV": null, "emission_peak_if_radiative_eV": 2.03, "emission_width_at_300_K_eV": 0.21}}, "ground_state": {"method": "r²SCAN+rVV10", "program": "our DFT code", "energy_above_hull_meV_per_atom": 207, "magnetic_order": "none"}, "notes_on_the_results": {"notes": ["Aligned by the mean electrostatic potential, HSE06's valence-band top lies 0.62 eV below r²SCAN+rVV10's, and its conduction-band bottom 0.41 eV above r²SCAN+rVV10's, whose gap is 1.84 eV with the supercell's settings. Unless it is said below, a deep level stays put while those edges move, so its depth changes by that edge's shift.", "The level (+2/0) takes more than one electron at once, but there the charge +1 lies 0.08 eV higher, so near that a negative U isn't shown.", "At a charge of 0, its nearest C (at first 1.27 Å away) moves about 0.2 Å inwards. At a charge of +2, one H atom nearby moves 2.2 Å, and then has 1 N at 1.03 Å, while one other H atom moves 1.9 Å.", "By these energies the crystal can't form from H₂, N₂ and O₂ at 1000 K and 1 bar (−0.71 eV for H, −1.03 eV for N and −1.10 eV for O), so, of the growths that its competing phases allow, the one that needs the least of those gases is taken, whether or not it is the best. These energies put the crystal 207 meV per atom above its competing phases of other formulas, so it is taken as level with them, which narrows the chemical potentials' range or fixes them.", "At a charge of +2 the defect can capture an electron from the conduction-band bottom, which frees 2.19 eV. The atoms then rearrange, by 5.0 amu^½ Å in mass-weighted distance, and give 0.15 eV to phonons, so the emission peaks at 2.03 eV. Of that relaxation, 0.14 eV is the correction for the cell's size, mostly for the ions' polarisation beyond it. The motion and its forces are only those within the cell. An atom moves by 1.5 Å or more, so that distance is too long if a like site lies nearer. They relax too little within the cell for the phonons' energy to be told from noise, but by a classical estimate the band is 0.21 eV wide at half its height at 300 K. The two states' parabolas cross 6.7 eV up, which is the classical barrier to capture without light. Any error in HSE06's gap passes into these energies. This capture is at the level (+2/+1), 0.68 eV above the valence-band top and 2.19 eV below the conduction-band bottom. That isn't among the levels above, since the state at a charge of +1 misses being stable by 0.08 eV where it comes nearest. In that state, with one unpaired electron and 67% of the atoms' spin on one C, one H atom nearby moves 1.2 Å towards the site, and then has 1 C at 1.09 Å, while 2 other H atoms move 0.9 Å towards the site. One pair of parabolas doesn't describe so long a move, so the phonons' energy, the Huang–Rhys factor and the barrier can't be trusted. With so little relaxation the barrier can't be told from noise either. In our tests in GaN, this method's emission peaks were 0.15 to 0.9 eV too low.", "No growth is in equilibrium with so unstable a crystal. Its own atoms' chemical potentials are on average 0.21 eV higher than those that are used, and one element's may be many times that, which would shift the formation energies, but not the levels.", "The size correction reaches 1.7 eV, so the energy at a charge of +2 is less sure. The level (+2/0) lies inside r²SCAN's own valence band, and would leave the gap if it moved with that edge to HSE06's. Only the nearest neighbours are listed, so longer bonds may be left out. HSE06 often makes so wide a gap too narrow, by a few tenths of an eV or, in the widest, by over 2 eV, so levels may lie further from one edge or both than is given, and one just inside the true gap may be missed. The edges' error also passes into the formation energies of charged states, and of those with a shallow or localised carrier.", "The remaining notes are on the crystal's structure and ground state.", "Its volume ends 7% smaller than in the measured structure from which it began. The calculation leaves out thermal and zero-point expansion."]}, "run_times": {"this_property": ["Our DFT code, r²SCAN single point, 2 runs (55 atoms): 8 s (18 k-points) and 20 s (96 k-points) on 16 vCPUs (AMD EPYC).", "Our DFT code, r²SCAN single point with band energies, 3 runs (55 atoms): from 11 s (18 k-points, bands at 30 k-points) to 22 s (18 k-points, bands at 92 k-points) on 16 vCPUs, summing to 48 s.", "Our DFT code, HSE06 single point with band energies (55 atoms, 18 k-points, bands at 2 k-points): 3.2 min on 32 vCPUs (Intel Xeon).", "Our DFT code, r²SCAN DFPT Γ-point phonons, permittivity and Born charges with their ground state (55 atoms, 32 k-points, further k-points of its own for the field's response): 3.3 min on 16 vCPUs (Intel Xeon).", "pydefect, finite-size charge corrections, 13 runs: 2 to 5 s each on 4 vCPUs, summing to 33 s.", "Its runs, timed or not, include those on the perfect crystal, and any on an element, but not those behind its hull of competing phases."]}}